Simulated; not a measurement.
{"formula": "Ta2V4Si3C3", "space_group": "C2/c", "property": "orbital make-up of the electronic states", "method": {"name": "r²SCAN, with Löwdin's projections of the states", "program": "our DFT code", "known_error": "In our tests on 61 crystals, our DFT code and VASP agreed within 0.05 eV on a centre and 1 point on a share nine times in ten, but another choice of orbitals often changes a share by 10 to 60% of itself, and typically moves a centre by 0.1 eV, or by 0.3 for an early metal's d and 0.7 for a metal's p."}, "notes": ["Our DFT code projects the states on free atoms' orbitals, made orthogonal by Löwdin's method, and our own script averages over energy, so counts and shares are approximate.", "A shell's centre is the mean energy of the middle 80% of its filled states, over all its element's atoms, and its marks are the means around their 10% and 90% points. Its count includes its share of the bonds, so a formally empty shell has one too.", "Energies are from the Fermi level, and states are counted down to −17 eV. A shell may have gaps between its marks, so its centre is a mean and needn't be a level. Weight in a distant band can pull a mark far out, and the centre too.", "Densities of states are of both spins, and are converged to about 5%, except beside narrow peaks and in dips. Those at the Fermi level are averaged over about 0.1 eV, so beside a steep edge they take in its tail.", "The rest of the states lies in shells that aren't named, such as most elements' outer s, or in no orbital, as between the atoms. Most metals' empty p shells aren't projected on, so their neighbours' counts and shares take in part of that weight.", "These states are calculated without spin–orbit coupling, which would split Ta 5d."], "structure": {"cell": {"a": 9.016, "b": 5.211, "c": 12.553, "beta": 103.89}, "sites": [["Ta", "8f", 0.0474, 0.0827, 0.8939], ["V", "8f", 0.1125, 0.415, 0.0878], ["V", "8f", 0.2216, 0.4175, 0.4123], ["Si", "4e", 0, 0.5284, 0.25], ["Si", "8f", 0.1938, 0.1102, 0.2496], ["C", "4c", 0.25, 0.25, 0], ["C", "8f", 0.0838, 0.2515, 0.5]], "relaxed_in": "r²SCAN", "starting_structure": "a calculated one from the Open Quantum Materials Database"}, "values": {"filled_shells": {"Ta 5d": {"electrons_per_atom": 4.0, "centre_eV": -3.89, "lower_mark_eV": null, "upper_mark_eV": -0.8}, "V 3d": {"electrons_per_atom": 4.0, "centre_eV": -2.91, "lower_mark_eV": -6.9, "upper_mark_eV": -0.4}, "Si 3p": {"electrons_per_atom": 2.8, "centre_eV": -4.26, "lower_mark_eV": null, "upper_mark_eV": -1.8}, "C 2p": {"electrons_per_atom": 3.3, "centre_eV": -4.9, "lower_mark_eV": -6.6, "upper_mark_eV": -3.4}}, "states_at_the_fermi_level_per_eV_per_atom": 0.54, "mean_states_per_eV_per_atom_in_ranges_from_the_fermi_level": {"−1.5 to 0 eV": 0.41, "−0.3 to 0 eV": 0.45, "0 to 0.3 eV": 0.68, "0 to 1.5 eV": 0.66}, "shares_at_the_fermi_level_percent": {"V 3d": 68, "Ta 5d": 14, "Si 3p": 9, "C 2p": 3, "the rest": 5}, "states_at_the_fermi_level_per_eV_per_atom_of_its_element": {"Ta 5d": 0.46, "V 3d": 1.1, "Si 3p": 0.19, "C 2p": 0.075}}, "ground_state": {"method": "r²SCAN", "program": "our DFT code", "energy_above_hull_meV_per_atom": 63, "magnetic_order": "none"}, "notes_on_the_results": {"notes": ["Part of Ta 5d lies far down, among the s bands, which pull its lower mark down to −9.2 eV, so that isn't given as a value.", "Part of Si 3p lies far down, among the s bands, which pull its lower mark down to −8.7 eV, so that isn't given as a value.", "Within 1.5 eV of the Fermi level the density of states, per eV and atom and averaged over about 0.1 eV, is highest (0.84) at the upper end of that range. Within 1.5 eV of the Fermi level it is lowest (0.31) at −1.40 eV."]}, "run_times": {"this_property": ["Our DFT code, r²SCAN single point with density of states (24 atoms, 8×8×8 k-mesh, 15×15×15 k-mesh for the density of states): 10 min on 16 vCPUs (AMD EPYC)."]}}